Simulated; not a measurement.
{"formula": "Rb2HgPo", "space_group": "Fm-3m", "property": "orbital make-up of the electronic states", "method": {"name": "r²SCAN+rVV10, with Löwdin's projections of the states", "program": "our DFT code", "known_error": "In our tests on 61 crystals, our DFT code and VASP agreed within 0.05 eV on a centre and 1 point on a share nine times in ten, but another choice of orbitals often changes a share by 10 to 60% of itself, and typically moves a centre by 0.1 eV, or by 0.3 for an early metal's d and 0.7 for a metal's p."}, "notes": ["Our DFT code projects the states on free atoms' orbitals, made orthogonal by Löwdin's method, and our own script averages over energy, so counts and shares are approximate.", "A shell's centre is the mean energy of the middle 80% of its filled states, over all its element's atoms, and its marks are the means around their 10% and 90% points. Its count includes its share of the bonds, so a formally empty shell has one too.", "Energies are from the valence-band top, and states are counted down to −17 eV. A shell may have gaps between its marks, so its centre is a mean and needn't be a level. Weight in a distant band can pull a mark far out, and the centre too.", "The shares of the highest filled and the lowest empty state are means over any states that are degenerate with them. Those within 0.3 eV can differ, since a flatter band nearby can outweigh that state.", "These states are calculated without spin–orbit coupling, which would split Hg 5d, Po 6p and Rb 4p.", "The remaining notes are on the crystal's structure and ground state.", "Nearly all the compounds of Po from which the hull is built are copies of like elements' compounds, so a missing competing phase is likelier than usual.", "Without spin–orbit coupling, the gap in r²SCAN+rVV10 of a compound of Pb, Bi or Po can be far wider than the real one, as it is in PbTe and Bi₂Te₃.", "With spin–orbit coupling a gap in r²SCAN+rVV10 is usually too narrow, so it needn't be nearer the real one than the gap without."], "caution": "Some of these results are doubtful; see the notes after them.", "values": {"filled_shells": {"Rb 4p": {"electrons_per_atom": 6.0, "centre_eV": -11.13, "lower_mark_eV": -11.4, "upper_mark_eV": -10.9}, "Hg 5d": {"electrons_per_atom": 10.0, "centre_eV": -6.37, "lower_mark_eV": -6.4, "upper_mark_eV": -6.3}, "Po 6p": {"electrons_per_atom": 5.3, "centre_eV": -0.46, "lower_mark_eV": -1.0, "upper_mark_eV": -0.2}}, "shares_within_0.3_eV_of_the_valence_band_top_percent": {"Po 6p": 86, "the rest": 14}, "shares_within_0.3_eV_of_the_conduction_band_bottom_percent": {"Po 6p": 4, "the rest": 96}, "shares_of_the_highest_filled_state_percent": {"Po 6p": 76, "the rest": 24}, "shares_of_the_lowest_empty_state_percent": {"the rest": 100}}, "structure": {"cell": {"a": 8.633}, "sites": [["Rb", "8c", 0.25, 0.25, 0.25], ["Hg", "4a", 0, 0, 0], ["Po", "4b", 0.5, 0.5, 0.5]], "relaxed_in": "r²SCAN+rVV10", "starting_structure": "a guess, made by putting other elements into another crystal's structure, with its cell estimated from like compounds, by learned potentials and a fit to DFT's volumes"}, "ground_state": {"method": "r²SCAN+rVV10", "program": "our DFT code", "energy_above_hull_meV_per_atom": 0, "magnetic_order": "none"}, "notes_on_the_results": {"notes": ["The highest energy at which Rb 4p holds most of the states is −10.74 eV, with no empty range between that and the next filled states.", "The rest of the states lies in shells that aren't named, such as most elements' outer s, or in no orbital, as between the atoms. At the conduction-band bottom it is so large that the named shells are a poor description. Most metals' empty p shells aren't projected on, so their neighbours' counts and shares take in part of that weight."]}, "run_times": {"this_property": ["Our DFT code, r²SCAN+rVV10 single point with density of states (4 atoms, 5×5×5 k-mesh, 11×11×11 k-mesh for the density of states): 14 s on 4 vCPUs (Intel Xeon)."]}}